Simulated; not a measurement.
{"formula": "Sm", "space_group": "R-3m", "property": "relaxed structure and ground state", "method": {"name": "r²SCAN+D4", "program": "our DFT code", "in_general": "The crystal is relaxed with density functional theory in our DFT code, a plane-wave PAW code, using r²SCAN+D4, with spin. That is r²SCAN, a meta-GGA functional, with the D4 correction for dispersion forces. DFT starts from a learned potential's guess (PET-MAD or PET-OMat) where that lies near the starting structure, and from the starting structure too where the guess goes far. A few collinear magnetic orders are tried wherever a moment survives, and the relaxation keeps the starting symmetry unless such an order lowers it. All this is at 0 K, for perfectly ordered crystals, without zero-point energy, spin–orbit coupling or a Hubbard U. D4 adds an attraction between pairs of atoms, whose strength goes by their elements, their numbers of neighbours and their estimated charges, and a term for triples. For many elements the pairs' strength can change abruptly with the number of neighbours, which put steps of up to 40 meV per atom in the energies of their measured crystals as we scaled the cells. Such steps turned up with Be, Na, Mg, K, Ca, Cr, Mn, Fe, Co, Ni, Rb, Sr, Tc, Ru, Pd, In, Sn, Cs, Ba, Eu, Re, Os, Tl and Pb, though seldom with some of them. Smaller ones, of up to about 7 meV per atom, also turned up with some of the other elements, most often Mo and W.", "caveats": ["The steps are smaller in alloys. The energy above competing phases mostly cancels these steps. A frozen 4f shell overstates the lanthanides' contraction. In our r²SCAN tests against measured cells, insulators' volumes were typically 2% too large with Pr or Nd and 1 to 2% too small with Dy to Tm, against 0.5% too large with Y, La or Lu.", "Our PAW files hold the 4f electrons of Sm in the core, as those of a trivalent ion, so its 4f moments and levels are left out unless a method treats that shell by name."]}, "notes": ["Sm is calculated as trivalent, with its 4f electrons held in the core, so their moment and levels are left out. Its PAW file is pslibrary's, regenerated by Quantum ESPRESSO 7.5's atomic code with an added f projector that was set by agreement with VASP."], "caution": "Some of these results are doubtful; see the notes after them.", "structure": {"cell": {"a": 3.668, "c": 26.363}, "sites": [["Sm", "3a", 0, 0, 0], ["Sm", "6c", 0, 0, 0.2225]], "relaxed_in": "r²SCAN+D4", "starting_structure": "a measured one from the Crystallography Open Database", "before_relaxation": {"space_group": "R-3m", "cell": {"a": 3.621, "c": 26.249}, "sites": [["Sm", "3a", 0, 0, 0], ["Sm", "6c", 0, 0, 0.2222]]}}, "values": {"volume_Å3_per_atom": 34.13, "density_g_per_cm3": 7.32, "formation_energy_eV_per_atom": 0.0, "band_gap_eV": 0.0, "magnetic_order_without_4f_moments": "antiferromagnetic", "net_spin_moment_without_4f_moments_μB_per_formula_unit": 0.0, "largest_atomic_spin_moment_without_4f_moments_μB": 0.21}, "measured": ["Measured at an unlisted temperature: a = 3.621 Å and c = 26.249 Å (Daane et al., Acta Crystallographica, 1954; COD 9014498). The relaxed volume is 3.1% larger. In the measured cell, the relaxed fractional coordinates put every atom within 0.01 Å of its measured place."], "notes_on_the_results": {"notes": ["Relaxed Sm: space group R-3m, 3 atoms in the primitive cell, 34.13 Å³ per atom, 7.32 g/cm³", "Neighbours: Sm1 has 12 Sm (6 at 3.61 and 6 at 3.67 Å) [cuboctahedron]. Sm2 has 12 Sm (3 at 3.61, 3 at 3.63 and 6 at 3.67 Å) [anticuboctahedron].", "Formation energy: 0.000 eV per atom, from rhombohedral Sm (space group R-3m, with weak antiferromagnetic 5d moments in r²SCAN+D4).", "Holding 4f in the core leaves false steps in formation energy. Beyond La's own error against measurement, our sesquioxides in plain r²SCAN are bound too weakly by 0.4 eV for each Pr, 0.25 for Nd and 0.1 for Sm, and too strongly for Dy, Ho and Tm. The steps are smaller in alloys. The energy above competing phases mostly cancels these steps. A frozen 4f shell overstates the lanthanides' contraction. In our r²SCAN tests against measured cells, insulators' volumes were typically 2% too large with Pr or Nd and 1 to 2% too small with Dy to Tm, against 0.5% too large with Y, La or Lu.", "Magnetism: antiferromagnetic, with no net moment. Spins are opposed in all of the Sm2–Sm2 pairs at 3.63 Å and in none at 3.67 Å. The spins form alternating (001) layers, 3.0 to 5.8 Å apart. The moments within atomic spheres, whose radii are about 0.4 of each atom's shortest bond and so grow with it, are Sm2 ±0.21 μB. DFT often gives a metal weak moments that the real one lacks, so these may not be real. Sm's 4f moment is left out, since its 4f electrons are held in the core.", "This is the lowest state found from six collinear starts. On the structure relaxed from parallel spins, rougher runs with fewer k-points give the states these energies in meV per magnetic atom, by the share of Sm2–Sm2 pairs that are opposed: this order (all at 3.60 Å), −16.1; no moments, 0. With each relaxed and with the full k-points, this state lies 19.2 meV per magnetic atom below the state without moments. The atoms that count as magnetic here are 2/3 of the Sm.", "Band gap (r²SCAN+D4): none, so it is a metal. The density of states at the Fermi level, averaged over about 0.1 eV, is 1.07 per eV per atom."], "on_the_method": {"caveats": ["Holding 4f in the core leaves false steps in formation energy. Beyond La's own error against measurement, our sesquioxides in plain r²SCAN are bound too weakly by 0.4 eV for each Pr, 0.25 for Nd and 0.1 for Sm, and too strongly for Dy, Ho and Tm."]}}, "run_times": {"this_calculation": ["Our DFT code, r²SCAN+D4 single point, 8 runs: from 6 s (3 atoms, 432 k-points, light settings) to 52 s (6 atoms, 196 k-points, spin-polarised, light settings) on 4 vCPUs, summing to 2.4 min.", "Our DFT code, r²SCAN+D4 relaxation, 3 runs (3 atoms, 432 k-points, spin-polarised): from 25 s to 69 s (both of those: 4 steps) on 4 vCPUs, summing to 2.0 min.", "Our DFT code, r²SCAN+D4 relaxation, 2 runs (3 atoms, 2,700 k-points): 28 s (4 steps) and 49 s (spin-polarised, 5 steps) on 16 vCPUs (Intel Xeon).", "Our DFT code, r²SCAN+D4 single point with band energies (3 atoms, 2,700 k-points, bands at 267 k-points, spin-polarised): 64 s on 16 vCPUs (AMD EPYC).", "Together these used 55 vCPU-minutes."]}}